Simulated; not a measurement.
{"step": "CH3CCH* → CH3C* + CH*", "face": "CoSi₂(110)", "about": "Part of a network of reactions for the thermal atomic layer deposition of CoSi2 on itself. The slab was cut from the crystal at rev-vdW-DF2's lattice (a = 5.349 Å), and is 7.6 Å thick, with its lowest 60% of atoms held and Co and Si outermost. In rev-vdW-DF2 its surface energy is 16% above that of the lowest face that was tried, (111), at chemical potentials midway between those of the film's equilibria with its two neighbouring solids. In rev-vdW-DF2's tests of this slab with Cl, CO and an adatom, a finer k-mesh than the energies' moved an energy of adsorption by up to 0.03 eV (1.8%), a wider cell (where the site was the same) by 0.02 eV (1.3%), and more held layers by 0.03 eV (1.8%), where the percentages are of those energies' mean size.", "method": "Plane-wave PAW DFT in our DFT code. rev-vdW-DF2 made the structures and vibrations, from starts that learned potentials proposed, and r²SCAN+rVV10, optB88-vdW and RPBE are single points on those structures. optB88-vdW is close kin to rev-vdW-DF2, so their agreement shows little, and RPBE has no dispersion, so it binds large fragments too weakly. A star marks what is adsorbed. Each fragment is alone in its cell on a clean face, where a film that grows is crowded and rough. Energies are electronic, with no zero-point energy unless they say so. The slab is Co30Si60, with its lowest 54 atoms held, in a cell of 1.21 nm² by 25 Å, with a dipole correction. Its k-mesh is 2×2 shifted for structures and 3×3 shifted for energies, which are extrapolated from a Gaussian smearing of 0.2 eV. Each energy had a search for lower electronic states. rev-vdW-DF2's also tested for a magnet, and the other methods have spin only where it found one. Wavenumbers are with the slab held still, so by the reduced mass the stretch of a bond to one of its atoms is too low, by up to about half where that atom is much the lighter. Reactants and products are each at their lowest found, and apart, from runs that aren't among those timed here. Free molecules and solids were relaxed in rev-vdW-DF2 too, in cells and meshes of their own, and each method has one cutoff for them and the slab. Atoms count as bonded within 1.22 times the sum of their covalent radii plus 0.1 Å, and hollows of different stacking aren't told apart.", "search": "The learned potential PET-MAD began 18 scans and 40 guesses with the bonds half made, and refined the lowest, which it also tried at 24 other places. Another learned potential climbed from 32 copies of the lowest tops. DFT tried 3 of the lowest paths, and a lower one may exist. Moves between sites and conformers are taken to be faster than the step. One calculator jumped between all these structures, which is the likely cause of any warning on its trajectory's energy.", "known_errors": ["Against 15 barriers of small molecules on Ru, Rh, Ir and NiAl, derived from measurements (three are those of functionals that match molecular beams, one of them RPBE), the mean absolute error was 0.41 eV (46% of the mean size) in rev-vdW-DF2, 0.50 (55%) in r²SCAN+rVV10, 0.35 (39%) in optB88-vdW and 0.16 (18%) in RPBE. On average rev-vdW-DF2 put the 7 from the gas 0.56 eV (77%) too low, the 5 splittings on the surface 0.29 eV (31%) too low and the 3 recombinations 0.28 eV (22%) too high. In rev-vdW-DF2, 29 differences between them of over 0.2 eV (0.87 on average) were 58% off, and 86% had the right sign. So rev-vdW-DF2 missed our pass mark (0.2 eV and 25%, with differences under 50% off and 85% right in sign). RPBE met it. Trends between faces are barely tested. No measured case had a halogen, a precursor or a large ligand, or was on Mo or a silicide.", "A random 162 steps were searched again on PET-MAD alone, about three times as hard and from another seed. In rev-vdW-DF2 its top was over 0.1 eV lower (about 14% of a typical barrier) in 24, and that much higher in 11. Only 10 of the lower ones were converged saddles that lead to the products, and those were at most 0.5 eV lower.", "As a test of the program alone, VASP made r²SCAN+rVV10 single points on the same structures for 1099 steps of smaller fragments without spin. Its barriers differed from our DFT code's by a mean 0.004 eV (0.6% of their mean size), and by at most 0.03."], "outcome": "The top is a saddle that was converged on DFT's forces, with a negative curvature along its mode. DFT relaxations from its two sides gave the structures before and after it. Those could stop at 0.05 eV/Å, so either may be a shelf and no true minimum.", "top_above_the_reactants_eV": {"rev-vdW-DF2": 1.8, "r²SCAN+rVV10": 1.99, "optB88-vdW": 1.7, "RPBE": 1.82, "range": "0.29 eV, 16% of their mean size (0.29 eV without RPBE)"}, "top_above_the_free_molecule_eV": {"rev-vdW-DF2": -0.72, "r²SCAN+rVV10": -0.88, "optB88-vdW": -0.74, "RPBE": 0.12, "range": "1.00 eV, 163% of their mean size (0.16 eV without RPBE)", "signs": "differ, but only by RPBE's"}, "reaction_energy_eV": {"rev-vdW-DF2": 0.36, "r²SCAN+rVV10": 0.18, "optB88-vdW": 0.37, "RPBE": 0.28, "range": "0.19 eV, 64% of their mean size (0.19 eV without RPBE)", "signs": "agree"}, "rates": {"about": "By transition-state theory, at kT/h over the highest in free energy of the top and the two sides, with no tunnelling, diffusion or count of equivalent paths. Where two fragments meet, a constant is per site, and is to be multiplied by both coverages. The adsorbate's atoms vibrate harmonically on a rigid slab, with imaginary modes and those under 50 cm⁻¹ raised to that, which understates the entropy of what is loosely bound.", "°C": [200, 300, 400], "forward": {"rev-vdW-DF2_zero_point_change_to_the_top_eV": -0.09, "rev-vdW-DF2_prefactor_over_the_top_at_300_°C_per_s": "8.8e+12", "log10_rate_constant_per_s": {"rev-vdW-DF2": [-5.3, -2.1, 0.2], "r²SCAN+rVV10": [-7.3, -3.7, -1.2], "optB88-vdW": [-4.3, -1.2, 0.9], "RPBE": [-5.5, -2.2, 0.1], "range": [3.0, 2.5, 2.1], "range_without_RPBE": [3.0, 2.5, 2.1]}}, "backward": {"rev-vdW-DF2_zero_point_change_to_the_top_eV": -0.03, "rev-vdW-DF2_prefactor_over_the_top_at_300_°C_per_s": "3.1e+12", "log10_rate_constant_per_s": {"rev-vdW-DF2": [-2.5, 0.2, 2.0], "r²SCAN+rVV10": [-6.5, -3.1, -0.8], "optB88-vdW": [-1.4, 1.1, 2.8], "RPBE": [-3.6, -0.7, 1.3], "range": [5.1, 4.2, 3.6], "range_without_RPBE": [5.1, 4.2, 3.6]}}, "from_the_gas": {"about": "Of an ideal gas that is trapped at every collision, and then either leaves or takes this step, on 15 sites a nm².", "collisions_per_site_and_s_at_10_Pa": [13000.0, 12000.0, 11000.0], "log10_chance_per_collision": {"rev-vdW-DF2": [0.0, 0.0, -0.1], "r²SCAN+rVV10": [0.0, 0.0, 0.0], "optB88-vdW": [0.0, 0.0, -0.1], "RPBE": [-6.2, -5.9, -5.6], "range": [6.2, 5.9, 5.6], "range_without_RPBE": [0.0, 0.0, 0.1]}}}, "in_rev-vdW-DF2": {"apart": {"CH3CCH*": "C to 1 Co and 1 Si (×2)", "CH*": "C to 2 Co and 2 Si", "CH3C*": "C to 2 Co and 2 Si"}, "along_the_path": {"before": {"eV_against_the_top_on_the_structures_mesh": -0.89, "parting_C1–C3_Å": 1.58, "bonded": "C to 2 Si (×2)"}, "top": {"eV_against_the_top_on_the_structures_mesh": 0.0, "parting_C1–C3_Å": 2.53, "bonded": "C to 2 Si (×2)"}, "after": {"eV_against_the_top_on_the_structures_mesh": -0.36, "parting_C1–C3_Å": 3.82, "bonded": "C to 2 Si (×2)"}}, "at_the_top": {"bonds_to_the_slab_Å": {"C1–Si(s)": [1.86, 1.87], "C3–Si(s)": [1.88, 1.88]}, "own_bonds_Å": {"C1–H2": 1.09, "C3–C4": 1.5, "C4–H5": 1.1, "C4–H6": 1.1, "C4–H7": 1.1}, "bader_charge_e": -2.65, "bader_charges_e": {"C1": -1.46, "H2": 0.07, "C3": -1.35, "C4": 0.04, "H5": 0.03, "H6": 0.01, "H7": 0.01}, "work_function_eV": {"clean": 5.09, "with_it": 4.72}, "largest_move_of_a_slab_atom_Å": 0.21, "wavenumbers_cm-1": "289i 141 160 202 272 390 505 536 606 684 842 944 1020 1104 1337 1411 1421 2909 2962 2986 3067", "structure_Å": "C1 0.00 0.00 1.15; H2 0.00 -0.02 2.24; C3 0.84 -2.39 1.21; C4 0.87 -2.48 2.70; H5 1.22 -3.48 3.01; H6 1.56 -1.74 3.15; H7 -0.13 -2.34 3.15; Si(s) -1.47 0.11 0.00; Si(s) 1.08 1.00 0.00; Si(s) -0.27 -3.30 -0.01; Si(s) 2.28 -2.41 0.00"}}, "notes": ["No barrier was sought between the gas and its adsorbed state."], "run_times": ["a search for a fragment's poses with the learned potential PET-MAD (97 atoms): 674 s on 16 vCPUs (Intel Xeon).", "a search for a step's saddles with the learned potential PET-MAD (97 atoms): 614 s on 16 vCPUs (AMD EPYC).", "rev-vdW-DF2 search for a saddle and its ends in our DFT code, with the learned potential PET-MAD choosing the steps, 2 runs (97 atoms): 436 to 1,103 s each on 16 vCPUs (AMD EPYC, Intel Xeon).", "rev-vdW-DF2 relaxation of a slab in our DFT code (90 atoms): 25 s on 16 vCPUs (AMD EPYC).", "rev-vdW-DF2 single point on a slab in our DFT code, with a search for lower electronic states, 3 runs (90 to 97 atoms): 59 to 528 s each on 16 vCPUs (AMD EPYC, Intel Xeon).", "r²SCAN+rVV10 single point on a slab in our DFT code, with a search for lower electronic states, 2 runs (90 to 97 atoms): 132 to 629 s each on 16 vCPUs (AMD EPYC, Intel Xeon).", "optB88-vdW single point on a slab in our DFT code, with a search for lower electronic states, 2 runs (90 to 97 atoms): 57 to 154 s each on 16 vCPUs (AMD EPYC, Intel Xeon).", "RPBE single point on a slab in our DFT code, with a search for lower electronic states, 2 runs (90 to 97 atoms): 38 to 78 s each on 16 vCPUs (AMD EPYC, Intel Xeon).", "searches for saddles and their ends with a learned potential, and not DFT (97 atoms): 49 s on one shared H100.", "rev-vdW-DF2 force constants of an adsorbate by finite differences in our DFT code, 2 runs (97 atoms): 295 to 406 s each on 16 vCPUs (AMD EPYC)."]}